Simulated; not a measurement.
{"formula": "PbO", "space_group": "Pbcm", "property": "point defect", "of": {"defect": "Bi on Pb's site"}, "method": {"name": "r²SCAN+rVV10 supercell at one k-point, searched from several starting structures in PBEsol, corrected for its size, and set against HSE06's band edges", "program": "VASP 6.6.1, with our DFT code for the band edges and the permittivity, and pydefect 0.10.1 for the correction", "known_error": "Twenty donors' levels were 0.15 eV from measured ones on average, but the seven deeper than 0.1 eV were 0.4 off and the worst 1.4; formation energies were 0.5 eV off for Schottky and Frenkel pairs, nearly all in halides, and a like calculation of neutral oxygen vacancies was 0.8 eV off."}, "notes": ["Charges from +1 to −3 were calculated, in a supercell of 64 atoms whose images lie 11.1 Å apart. There, at one mean-value k-point, away from Γ, VASP relaxed 18 defect structures with PBEsol, and then, with r²SCAN+rVV10, the best at each charge that the defect held. A relaxation stops, often at its first step in the second functional, once it is predicted to gain under 4 meV more in the first or 8 meV in the second, and that gain is counted. One that runs out of steps may have up to 50 meV left. The size correction (after Kumagai and Oba) uses a static permittivity of 9 to over 200 by axis.", "Spin–orbit coupling is left out, and could move a level in the 6p shell of Bi by half an eV or more, though hardly one in its 6s shell.", "Only the nearest neighbours are listed, so longer bonds may be left out. In such a compound of Pb, HSE06's gap may be too wide as well as too narrow, and the levels' depths err with it. The edges' error also passes into the formation energies of charged states, and of those with a shallow or localised carrier.", "The remaining notes are on the crystal's structure and ground state.", "The gap in r²SCAN+rVV10 is typically 20 to 30% too narrow, by our tests.", "With spin–orbit coupling a gap in r²SCAN+rVV10 is usually too narrow, so it needn't be nearer the real one than the gap without."], "caution": "Some of these results are doubtful; see the notes after them.", "values": {"host_band_gap_eV": 2.96, "stable_charges": [1, 0], "further_charges_may_be_stable": true, "transition_levels": [{"charges": "+1/0", "above_valence_band_eV": null, "below_conduction_band_eV": null}], "formation_energy_with_fermi_level_at_valence_band_top_eV": {"+1": -1.91, "0": null, "-1": 4.08, "-2": 7.12, "-3": 10.01}, "formation_energy_with_fermi_level_in_mid_gap_eV": -0.43, "growth_for_these_energies": {"favours_the_defect": "most", "chemical_potentials_from_elements_at_0_K_eV": {"Bi": 0.0, "Pb": -0.29}, "in_equilibrium_with": ["elemental Bi", "solid Bi₂O₃ from the Materials Project"]}, "unpaired_electrons": {"+1": 0, "0": 1}}, "structure": {"cell": {"a": 5.93, "b": 5.509, "c": 4.706}, "sites": [["Pb", "4d", 0.2298, 0.0109, 0.25], ["O", "4d", 0.1329, 0.407, 0.25]], "relaxed_in": "r²SCAN+rVV10", "starting_structure": "a measured one from the Crystallography Open Database"}, "ground_state": {"method": "r²SCAN+rVV10", "program": "our DFT code", "energy_above_hull_meV_per_atom": 0, "magnetic_order": "none"}, "notes_on_the_results": {"notes": ["Aligned by the mean electrostatic potential, HSE06's valence-band top lies 0.39 eV below r²SCAN+rVV10's, and its conduction-band bottom 0.15 eV above r²SCAN+rVV10's, whose gap is 2.42 eV with the supercell's settings. These values leave out spin–orbit coupling, which narrows the ground state's gap by 0.12 eV. Unless it is said below, a deep level stays put while those edges move, so its depth changes by that edge's shift.", "It isn't known whether the defect can turn negative.", "At a charge of +1, it has 4 O at 2.11 to 2.33 Å, where Pb had 4 O at 2.23 to 2.46 Å. At a charge of 0 the defect has the localised electron. 48% of its orbital is on one Bi, with 15% in all on two O nearby. The Bi's 4 bonds to O, of 2.11 to 2.33 Å, lengthen by between 0.02 and 0.18 Å. The Bi moves 0.20 Å relative to those neighbours.", "At a charge of −1 it or the atoms near it can rearrange, but the best such structure that was found misses being stable by 0.08 eV where it comes nearest: it has 3 O at 2.23 to 2.43 Å, where Pb had 4 O at 2.23 to 2.46 Å (of which 1 O is now 3.15 Å away), and lies 0.3 Å off the site, and one O atom has moved 0.8 Å away from the defect's site.", "These further numbers aren't settled. The distortion that traps the electron costs 0.78 eV, so that its light would peak at 2.17 eV.", "At a charge of 0 the electron is loosely trapped. In our tests such ones came out up to 1.1 eV deeper than in HSE06, so that charge's energy and levels aren't settled.", "These numbers aren't settled, and are only for information. With the Fermi level at the valence-band top, the formation energy came out at 1.04 eV at a charge of 0. A localised carrier's energy is from an orbital of the distorted cell without it, and moves with its band edge from r²SCAN to HSE06. Counted from the valence-band top, the runs put the level (+1/0) at 2.95 eV.", "O₂ is taken as no richer than at 1000 K and 1 bar, and all else is at 0 K. With the Fermi level less than 1.91 eV above the valence-band top its energy is below zero, so it would form until it had pushed the Fermi level back."]}, "run_times": {"this_property": ["Our DFT code, r²SCAN single point, 2 runs (8 atoms): 4 s (240 k-points) and 5 s (72 k-points) on 4 vCPUs (AMD EPYC 9R45).", "Our DFT code, r²SCAN single point with band energies, 5 runs (8 atoms): from 4 s (72 k-points, bands at 15 k-points) to 12 s (72 k-points, bands at 49 k-points) on 4 vCPUs, summing to 36 s.", "Our DFT code, HSE06 single point with band energies (8 atoms, 64 k-points, bands at 5 k-points): 53 s on 16 vCPUs (AMD EPYC).", "Our DFT code, r²SCAN DFPT Γ-point phonons, permittivity and Born charges with their ground state (8 atoms, 96 k-points, further k-points of its own for the field's response): 20 s on 16 vCPUs (AMD EPYC).", "Our DFT code, r²SCAN DFPT Γ-point phonons with their ground state (8 atoms, 384 k-points): 33 s on 16 vCPUs (AMD EPYC).", "pydefect, finite-size charge corrections, 25 runs: 2 to 5 s each on 4 vCPUs (AMD EPYC), summing to 80 s.", "Its runs, timed or not, include those on the perfect crystal, and any on an element, but not those behind its hull of competing phases."]}}